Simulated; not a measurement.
{"formula": "Mg2Ag4Ga5", "space_group": "Immm", "property": "electric field gradients and quadrupole couplings", "method": {"name": "r²SCAN", "program": "dft", "known_error": "In our tests on 74 crystals, 83 quadrupole couplings of various elements lay typically 10% from the measured ones, and within 25% four times in five, though small ones can be far off."}, "notes": ["The gradients are for atoms at rest. Vzz is the tensor's principal value of largest size. A coupling is the size of eQVzz/h, for the isotope's tabulated quadrupole moment Q (Stone, IAEA, INDC(NDS)-0833, 2021). A site's number counts its element's sites in the structure's order."], "caution": "Some of these results are doubtful; see the notes after them.", "values": {"sites": {"Mg": {"Vzz_1e21_V_per_m2": 1.19, "asymmetry": 0.09, "isotope": "25Mg", "quadrupole_coupling_size_MHz": 5.72, "highest_NQR_line_MHz": 1.71}, "Ag": {"Vzz_1e21_V_per_m2": 2.61, "asymmetry": 0.76}, "Ga1": {"Vzz_1e21_V_per_m2": -10.0, "asymmetry": 0.24, "Vzz_axis": "along c", "isotope": "69Ga", "quadrupole_coupling_size_MHz": 41.5, "highest_NQR_line_MHz": 21.0}, "Ga2": {"Vzz_1e21_V_per_m2": 5.24, "asymmetry": 0.02, "Vzz_axis": "along b (towards a neighbouring Ga)", "isotope": "69Ga", "quadrupole_coupling_size_MHz": 21.7, "highest_NQR_line_MHz": 10.8}}}, "structure": {"cell": {"a": 5.181, "b": 8.553, "c": 8.969}, "sites": [["Mg", "4i", 0, 0, 0.195], ["Ag", "8l", 0, 0.3248, 0.2635], ["Ga", "2b", 0, 0.5, 0.5], ["Ga", "8n", 0.2532, 0.3403, 0]], "relaxed_in": "r²SCAN", "starting_structure": "a calculated one from the Alexandria database"}, "ground_state": {"method": "r²SCAN", "program": "dft", "energy_above_hull_meV_per_atom": 53, "magnetic_order": "none"}, "notes_on_the_results": {"notes": ["At Ga2, a coarser mesh of k-points changes the gradient by 8%.", "By Löwdin's projections, Ga1's p orbital along the axis of Vzz holds 1.18 electrons, and the two across it 0.83 each on average; Ga2's p orbital along the axis of Vzz holds 0.70 electrons, and the two across it 0.89 each on average. These counts move charge from anions to cations, so they compare only between sites with like neighbours, and to about 0.03 electron. In our tests such counts followed large changes of a gradient, but not always those of about 10%.", "At Mg and Ag, a coarser mesh of k-points may change the gradient by up to a quarter, or by 0.04 × 10²¹ V/m² where it is small."]}, "run_times": {"this_property": ["r²SCAN single point with electric field gradients, 2 runs (11 atoms): 9 s (500 k-points) and 15 s (1,008 k-points) on 16 vCPUs (AMD EPYC).", "r²SCAN single point (11 atoms, 500 k-points): 9 s on 16 vCPUs (AMD EPYC).", "Together these used 8.8 vCPU-minutes."]}}